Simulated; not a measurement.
{"formula": "La2In3", "space_group": "P4/mbm", "property": "plasma frequency and Fermi velocity", "method": {"name": "r²SCAN", "program": "The DFT code and BoltzTraP2 26.3.1", "known_error": "In our tests on 28 metals, its plasma frequencies missed the measured ones by 13% in the median and were mostly too high, most of all in the magnets Fe and FeSn, at 1.7 and 2.6 times the measured."}, "notes": ["BoltzTraP2 interpolated the bands from 462 irreducible k-points. The sums over the Fermi surface are at 300 K, without spin–orbit coupling. The plasma frequency is Drude's, unscreened. All electrons are taken to have one mean free path λ, which isn't calculated. Correlations that make electrons heavier are left out."], "values": {"plasma_frequency_eV": 2.67, "rms_fermi_velocity_1e5_m_per_s": 3.65, "resistivity_times_mean_free_path_1e-16_ohm_m2": 27.6, "lowest_plasma_frequency_eV": 2.5, "highest_plasma_frequency_eV": 2.75, "resistivity_times_mean_free_path_along_best_axis_1e-16_ohm_m2": 26.4, "resistivity_times_mean_free_path_along_worst_axis_1e-16_ohm_m2": 30.3}, "structure": {"cell": {"a": 7.826, "c": 4.951}, "sites": [["La", "4g", 0.1709, 0.6709, 0], ["In", "2b", 0, 0, 0.5], ["In", "4h", 0.3687, 0.8687, 0.5]], "relaxed_in": "r²SCAN", "starting_structure": "a calculated one from the Alexandria database"}, "ground_state": {"method": "r²SCAN", "program": "dft", "energy_above_hull_meV_per_atom": 32, "magnetic_order": "none"}, "notes_on_the_results": {"notes": ["The plasma frequency is 2.75 eV in the ab plane and 2.50 along c, with a root mean square of 2.67. On their own k-mesh, these sums have 0.62 states per eV and atom at the Fermi level.", "The resistivity times λ is 26.4 × 10⁻¹⁶ Ω m² in the ab plane and 30.3 along c, with a harmonic mean of 27.6."]}, "run_times": {"this_property": ["r²SCAN single point with band energies (10 atoms, 144 k-points, bands at 36 k-points): 17 s on 4 vCPUs (AMD EPYC).", "r²SCAN single point with band energies, 6 runs (10 atoms, 144 k-points): from 9 s (bands at 80 k-points) to 28 s (bands at 320 k-points) on 16 vCPUs (AMD EPYC), summing to 2.1 min.", "BoltzTraP2, band interpolation and Boltzmann transport, 4 runs (10 atoms, 8 bands): from 3 s (36 irreducible k-points) to 5 s (195 irreducible k-points) on 4 vCPUs (AMD EPYC), summing to 15 s.", "Together these used 37 vCPU-minutes."]}}